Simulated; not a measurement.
{"material": "amorphous Si₄₁B₃₄Na₂₅ oxide", "nominal_atomic_percent": {"B": 13.85, "Na": 10.18, "O": 59.27, "Si": 16.7}, "how_its_cells_were_made": "The learned potential PET-MAD-S 1.6 cooled 6 melts of about 100 atoms (starting temperature 3800 to 4400 K) at 100 to 120 K/ps, with its pressure corrected to DFT's, to 45% of their starting temperature, and then to 300 K in a few ps. VASP, in r²SCAN+rVV10 without spin, then relaxed each glass's atoms and volume at 0 K. Springs kept the hot anions from pairing. So fast a quench leaves more disorder than a real glass has, and the composition may really crystallise or unmix.", "caution": "Some of these results are doubtful; see the notes after them.", "cells": 6, "density": {"method": "The volume that VASP's r²SCAN+rVV10 gave after the learned potential's quench.", "known_error": "It was 4% from the measured density (root mean square) in 45 oxide glasses and dense films.", "g_per_cm3": 2.27}, "thermal_conductivity": {"method": "Calculated by the harmonic theory of Allen and Feldman, in r²SCAN+rVV10 without spin, by our plane-wave PAW DFT code. That relaxed each cell's atoms again at its volume, to 0.003 eV/Å, and found its force constants by perturbation theory, at 500 eV and Γ. They were interpolated to 4×4×4 wavevectors, with the long-ranged forces of the Born charges. A mode's diffusivity sums its couplings to the others by the heat flux, and we gave that sum's delta function a Gaussian's standard deviation of 1.5 to 1.6 meV, which is four spacings of the lower half of the modes. The modes have Bose–Einstein statistics, and the structure is frozen at every temperature. Anharmonicity, the long free paths of sound waves, any electrons' heat and a film's interfaces are left out.", "known_error": "It usually reads low, and it failed its check on films. For about 55 bulk oxide glasses at room temperature, it gave a median 0.8 of the measured value, and 0.65 to 1.1 for eight in ten. About a quarter of those were measured as diffusivities, which we multiplied by our own heat capacities. For 19 oxide and nitride films the median was 0.8 too, but that range was 0.5 to 1.6, and it predicted the changes between one laboratory's films no better than assuming none. In–Zn and In–Ga–Zn oxides read 0.45 to 0.75, and no oxide of Hf or Zr could be checked. Other temperatures are nearly unchecked, and the cold values can be much lower still, as Si₃N₄'s was at 100 K.", "numerical_tests": "In tests on three to fourteen oxide cells each, other k-points, a higher cutoff or HSE06 moved the value at 300 K by under 2%. Twice the atoms moved Al₂O₃'s by 2%, and SiO₂'s by −1 ± 8%. VASP's force constants, with our own sum, agreed within 3% in two cells.", "cautions": ["Some of these results are doubtful; see the notes after them."], "at_300_k_w_per_m_k": 0.697, "its_standard_error_over_the_cells": 0.02, "by_cell_at_300_k_w_per_m_k": {"1": 0.79, "2": 0.639, "3": 0.647, "4": 0.671, "5": 0.718, "6": 0.718}, "thermal_diffusivity_at_300_k_mm2_per_s": 0.37, "by_temperature_w_per_m_k": {"100 K": 0.372, "150 K": 0.496, "200 K": 0.583, "250 K": 0.647, "300 K": 0.697, "400 K": 0.769, "500 K": 0.815, "600 K": 0.847}, "notes_on_the_results": {"cautions": ["In cell 6, some interpolated modes away from Γ are imaginary, and are left out."]}}, "minimum_thermal_conductivity": {"method": "Cahill and Pohl's formula, for comparison, with the speeds of sound from Voigt's averages of VASP's r²SCAN+rVV10 elastic constants. For those a learned potential proposed how the ions follow a strain.", "known_error": "For about 75 oxides and nitrides, the value at 300 K was a median 1.0 times the measured one, and 0.7 to 1.6 for eight in ten. Such cells' Young's moduli average about a fifth under the measured ones, so the speeds are probably a tenth low.", "longitudinal_and_transverse_speeds_km_per_s": [4.89, 2.88], "at_300_k_w_per_m_k": 0.95, "at_high_temperature_w_per_m_k": 1.1}, "thermodynamics": {"method": "Our harmonic sums over the same r²SCAN+rVV10 modes of our DFT code, at constant volume.", "known_error": "They weren't checked against measurements. They leave out anharmonicity, expansion, the glass transition and the configurational entropy.", "heat_capacity_j_per_g_k": {"100 K": 0.337, "150 K": 0.494, "200 K": 0.625, "250 K": 0.735, "300 K": 0.829, "400 K": 0.975, "500 K": 1.08, "600 K": 1.15}, "vibrational_entropy_at_300_k_j_per_k_and_mole_of_atoms": 15.6, "zero_point_energy_mev_per_atom": 104.0}, "vibrations": {"method": "Our sums over the same harmonic r²SCAN+rVV10 modes and Allen–Feldman diffusivities of our DFT code, with the cells pooled. A participation ratio is 1 where all atoms share a mode's energy equally.", "known_error": "They weren't checked against measurements. In four cells of various glasses, VASP's wavenumbers agreed within about 5 cm⁻¹ (root mean square). So small a cell describes the lowest band poorly, and overstates a localised mode's participation ratio.", "columns": ["per cent of the modes", "their mean diffusivity in mm²/s", "per cent of the conductivity at 300 K", "their mean participation ratio at Γ", "per cent of the infrared intensity at Γ, by the Born charges of every cell"], "by_wavenumber_per_cm": {"0 to 100": [8.1, 0.632, 22.9, 0.31, 0.4], "100 to 200": [14.1, 0.46, 28.1, 0.32, 1.3], "200 to 300": [11.7, 0.387, 18.1, 0.36, 1.5], "300 to 400": [9.9, 0.33, 11.8, 0.4, 2.4], "400 to 500": [9.4, 0.287, 8.5, 0.39, 5.1], "500 to 600": [6.4, 0.177, 3.0, 0.3, 3.1], "600 to 700": [6.2, 0.186, 2.4, 0.26, 3.5], "700 to 800": [6.1, 0.192, 2.0, 0.24, 4.7], "800 to 900": [4.6, 0.13, 0.8, 0.18, 6.9], "900 to 1000": [5.4, 0.138, 0.7, 0.16, 15.5], "1000 to 1100": [6.1, 0.193, 0.9, 0.17, 20.2], "1100 to 1200": [5.1, 0.211, 0.6, 0.15, 11.7], "1200 to 1300": [1.8, 0.142, 0.1, 0.07, 4.7], "1300 to 1400": [1.9, 0.147, 0.1, 0.06, 8.1], "1400 to 1500": [2.2, 0.165, 0.1, 0.06, 8.2], "1500 to 1600": [0.8, 0.07, 0.0, 0.03, 2.4], "1600 to 1700": [0.1, 0.01, 0.0, 0.02, 0.2]}}, "dielectric_response": {"method": "Perturbation theory in r²SCAN+rVV10 by our DFT code, on a shifted 2×2×2 mesh, with the ions' part from the harmonic modes at Γ. One soft mode can dominate that part in a cell, so these are medians over every cell.", "known_error": "These weren't themselves checked against measurements. In 356 oxide cells both constants were a median 2% above those of a method in VASP, whose static constant erred by about 25% against measured oxides. That one was 1.6 to 1.8 times too high for five of nine films with much La or Zr, and only 0.4 to 0.6 of the four highest measured constants, those of Nb₂O₅, SrTa₂O₆, LaLuO₃ and a bismuth borate.", "electronic_dielectric_constant": 2.22, "static_dielectric_constant": 5.51, "mean_born_charges_e": {"B": 2.12, "Na": 1.09, "O": -1.56, "Si": 3.13}}, "notes_on_the_results": {"caution": ["In these cells, as last relaxed in r²SCAN+rVV10 by our DFT code, boron has only two neighbours within 2 Å at 1 of 83 sites. The learned potential's fast quench often leaves such atoms, which a real glass needn't have. In r²SCAN+rVV10, cells with them typically have a harmonic mode at 1,800 to 2,100 cm⁻¹, which cells without them lack."]}, "run_times": ["r²SCAN+rVV10 relaxation, perturbation theory with a field and Allen–Feldman sums in our DFT code, 6 runs (98 to 101 atoms): 361 to 498 s each on 16 vCPUs (AMD EPYC)."]}